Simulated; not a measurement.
{"formula": "Fe2Ni3Ir", "space_group": "P2_1/m", "property": "relaxed structure and formation energy", "method": {"name": "r²SCAN", "program": "dft", "known_error": "On magnetic metals in our tests, it missed measured formation enthalpies by 0.08 eV per atom and volumes by 2% on average. Its competing phases and elements may have used any of our builds. Put on one zero, their energies agreed within 0.13 meV per atom in nine of ten, but about one magnetic run in fifty ended in another state."}, "notes": ["A learned potential took the relaxation's first steps, and DFT finished it. No distortion of lower symmetry was looked for, except any that an order of spins or orbitals brings, so the crystal may be unstable against one.", "The values with spin–orbit coupling rest on a further run, with no atom moved and the spins started along c. All the others leave it out.", "The hull is built from a list of measured and predicted phases of these elements, in the same method. Most of those were relaxed by a learned potential and then loosely by DFT, which in a few left the potential's cell as it was.", "In our tests the cohesive energies of 22 transition metals missed by 0.4 eV per atom on average, and a compound carries its elements' errors in proportion.", "The states at the Fermi level are averaged over about 0.1 eV.", "A label such as Fe1 counts that element's sites, in the structure's order.", "The formation energy is relative to ferromagnetic bcc Fe, ferromagnetic fcc Ni and fcc Ir.", "Our list of phases has no other structure of this formula, so none was compared.", "r²SCAN puts the magnetic metals Cr, Fe and Co too low in energy beside many of their compounds, so one that has been made can seem unstable, most of all where that element is among its competing phases. In our tests, the formation energies of CoSb, Co₂P, Zr₂Co, HfCo₂, FeGe, FeSi and Cr₃Si lay about 0.1 to 0.2 eV per atom above measured ones, but those of Pt's alloys with Cr or Fe (CrPt₃, FePt, FePt₃ and Fe₃Pt) lay about as far below.", "The magnetic orders were compared without spin–orbit coupling, which is strong on Ir, and can change which is lowest.", "r²SCAN can give a metal moments that are too large, or that the real one lacks, and can choose the wrong order."], "values": {"formation_energy_eV_per_atom": -0.112, "energy_above_hull_meV_per_atom": 42, "cohesive_energy_eV_per_atom": 5.18, "band_gap_eV": 0.0, "states_at_fermi_level_per_eV_per_atom": 0.48, "unenhanced_sommerfeld_coefficient_mJ_per_K2_per_mol_of_atoms": 1.12, "density_g_per_cm3": 11.26, "volume_Å3_per_atom": 11.79, "magnetic_order": "ferromagnetic", "kind_of_order_is_decided_in_this_method": true, "net_moment_μB_per_formula_unit": 9.13, "formation_energy_with_spin_orbit_eV_per_atom": -0.111, "band_gap_with_spin_orbit_eV": 0.0, "states_at_fermi_level_with_spin_orbit_per_eV_per_atom": 0.5, "dimensions_of_bonding": 3, "is_polar": false, "nearest_neighbours_Å": {"Fe–Ni": 2.42, "Fe–Ir": 2.54}, "neighbours": {"Fe1": "8 Ni at 2.52 to 2.59 Å, 2 Ir at 2.56 Å and 2 Fe at 2.60 Å [cuboctahedron]", "Fe2": "7 Ni at 2.42 to 2.70 Å, 3 Ir at 2.54 Å and 2 Fe at 2.76 Å [cuboctahedron]", "Ni1": "5 Fe (3 at 2.53 and 2 at 2.54 Å), 5 Ni at 2.54 Å and 2 Ir at 2.56 and 2.57 Å [cuboctahedron]", "Ni2": "5 Fe at 2.42 to 2.70 Å, 5 Ni at 2.54 Å and 2 Ir at 2.61 Å [cuboctahedron]", "Ni3": "5 Fe at 2.50 to 2.59 Å, 4 Ni (2 at 2.54 and 2 at 2.59 Å) and 3 Ir (1 at 2.55 and 2 at 2.60 Å) [cuboctahedron]", "Ir": "5 Fe (3 at 2.54 and 2 at 2.56 Å) and 7 Ni at 2.55 to 2.61 Å [cuboctahedron]"}, "shortest_distances_of_other_pairs_Å": {"Ir–Ir": 3.64}, "lowest_mixture_of_other_formulas": [{"formula": "FeNi3", "space_group": "Pm-3m", "share_of_atoms": 0.667, "formation_energy_eV_per_atom": -0.13, "structure_is_from": "the Materials Project"}, {"formula": "FeIr", "space_group": "Pm-3m", "share_of_atoms": 0.333, "formation_energy_eV_per_atom": -0.2, "structure_is_by_analogy": true}], "energy_above_that_mixture_meV_per_atom": 42}, "structure": {"cell": {"a": 5.121, "b": 3.645, "c": 7.586, "beta": 91.53}, "sites": [["Fe", "2e", 0.13, 0.25, 0.0875], ["Fe", "2e", 0.6504, 0.25, 0.4118], ["Ni", "2e", 0.114, 0.25, 0.7542], ["Ni", "2e", 0.123, 0.25, 0.4196], ["Ni", "2e", 0.6356, 0.25, 0.0815], ["Ir", "2e", 0.6126, 0.25, 0.7456]], "relaxed_in": "r²SCAN", "before_relaxation": {"source": "a calculated one from the Alexandria database", "space_group": "P2_1/m", "cell": {"a": 5.163, "b": 3.63, "c": 7.673, "beta": 91.06}, "sites": [["Fe", "2e", 0.1271, 0.25, 0.0851], ["Fe", "2e", 0.6457, 0.25, 0.413], ["Ni", "2e", 0.1199, 0.25, 0.754], ["Ni", "2e", 0.1232, 0.25, 0.4186], ["Ni", "2e", 0.6329, 0.25, 0.0818], ["Ir", "2e", 0.619, 0.25, 0.7466]]}}, "run_times": {"relaxation_and_ground_state": ["The learned potential PET-OMat, first guess at the structure, which DFT may not use (12 atoms): 11 s on 4 vCPUs (AMD EPYC).", "r²SCAN single point, 2 runs (12 atoms): 12 s (72 k-points, spin-polarised) and 15 s (320 k-points, light settings) on 4 vCPUs (AMD EPYC).", "r²SCAN single point, 31 runs (spin-polarised): from 12 s (12 atoms, 320 k-points, light settings) to 53 s (24 atoms, 320 k-points) on 16 vCPUs (AMD EPYC), summing to 11 min.", "r²SCAN relaxation, 3 runs (spin-polarised): from 18 s (12 atoms, 280 k-points, 6 steps) to 41 s (24 atoms, 140 k-points, 5 steps) on 16 vCPUs (AMD EPYC), summing to 78 s.", "r²SCAN single point with band energies, 2 runs (12 atoms, 630 k-points, bands at 213 k-points, spin-polarised): 26 to 28 s each on 16 vCPUs (AMD EPYC).", "r²SCAN single point with density of states (12 atoms, 128 k-points, 1,024-point k-mesh for the density of states, spin-polarised): 30 s on 16 vCPUs (AMD EPYC).", "r²SCAN+SOC single point with density of states (12 atoms, 128 k-points, 1,024-point k-mesh for the density of states): 71 s on 16 vCPUs (AMD EPYC).", "Together these used 3.9 vCPU-hours."]}}